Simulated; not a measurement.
{"formula": "Tl2MgNpS4", "space_group": "P2/m", "property": "relaxed structure and formation energy", "method": {"name": "r²SCAN+rVV10", "program": "dft", "known_error": "On compounds of Pa to Cm in our tests, with or without rVV10, it missed over 50 measured formation enthalpies by 0.07 to 0.08 eV per atom and 147 volumes by 2.2% on average."}, "notes": ["A learned potential took the relaxation's first steps, and DFT finished it. No distortion of lower symmetry was looked for, except any that an order of spins or orbitals brings, so the crystal may be unstable against one.", "The values with spin–orbit coupling rest on a further run, with no atom moved and the spins started along c. All the others leave it out. With Pa to Cm we haven't tested the coupling's effect on the formation energy against measurement, and it can differ much between functionals and between programs.", "The hull is built from a list of measured and predicted phases of these elements, in the same method. Most of those were relaxed by a learned potential and then loosely by DFT, which in a few left the potential's cell as it was.", "In our tests the cohesive energies of Th to Cm missed by up to 1 eV per atom.", "Without spin–orbit coupling, which lowers free atoms of Tl, Pb, Bi and Po, the cohesive energy is too high.", "A label such as Tl1 counts that element's sites, in the structure's order.", "Our list of phases has no other structure of this formula, so none was compared.", "A partly filled 5f shell has several states in r²SCAN, and a calculation can end in one that is up to 0.1 eV per atom above the lowest, with another gap and another ranking of the magnetic orders.", "The moments on neptunium are the spins alone, without the orbital moment, which opposes the spin and is usually as large or larger. The real moments on neptunium, and their order, may be quite different, or they may vanish.", "Neptunium has no stable isotope, so this crystal is radioactive.", "r²SCAN+rVV10 can choose the wrong magnetic order, or give one to a crystal that really has none."], "structure": {"cell": {"a": 6.636, "b": 3.964, "c": 7.799, "beta": 106.96}, "sites": [["Tl", "1a", 0, 0, 0], ["Tl", "1e", 0.5, 0.5, 0], ["Mg", "1f", 0, 0.5, 0.5], ["Np", "1g", 0.5, 0, 0.5], ["S", "2m", 0.2287, 0, 0.691], ["S", "2n", 0.2628, 0.5, 0.3011]], "relaxed_in": "r²SCAN+rVV10", "before_relaxation": {"source": "a calculated one from the Alexandria database", "space_group": "P2/m", "cell": {"a": 6.696, "b": 3.98, "c": 7.855, "beta": 107.03}, "sites": [["Tl", "1a", 0, 0, 0], ["Tl", "1e", 0.5, 0.5, 0], ["Mg", "1f", 0, 0.5, 0.5], ["Np", "1g", 0.5, 0, 0.5], ["S", "2m", 0.2288, 0, 0.688], ["S", "2n", 0.2687, 0.5, 0.3047]]}}, "values": {"formation_energy_eV_per_atom": -1.281, "energy_above_hull_meV_per_atom": 31, "cohesive_energy_eV_per_atom": 4.25, "band_gap_eV": 0.96, "gap_is_direct": false, "least_direct_gap_eV": 1.12, "density_g_per_cm3": 6.76, "volume_Å3_per_atom": 24.53, "magnetic_order": "antiferromagnetic", "kind_of_order_is_decided_in_this_method": true, "net_moment_μB_per_formula_unit": 0.0, "formation_energy_with_spin_orbit_eV_per_atom": -1.24, "band_gap_with_spin_orbit_eV": 0.86, "dimensions_of_bonding": 3, "is_polar": false, "nearest_neighbours_Å": {"Mg–S": 2.65, "Np–S": 2.65, "Tl–S": 3.18}, "neighbours": {"Tl1": "6 S (4 at 3.18 and 2 at 3.20 Å)", "Tl2": "6 S (2 at 3.19 and 4 at 3.23 Å)", "Mg": "6 S (2 at 2.65 and 4 at 2.67 Å) [MgS₆ octahedron, angles 84 to 96°]", "Np": "6 S (2 at 2.65 and 4 at 2.72 Å) [NpS₆ octahedron, angles 86 to 94°]", "S1": "1 Np at 2.65 Å, 2 Mg at 2.67 Å and 3 Tl (1 at 3.20 and 2 at 3.23 Å)", "S2": "1 Mg at 2.65 Å, 2 Np at 2.72 Å and 3 Tl (2 at 3.18 and 1 at 3.19 Å)"}, "shortest_distances_of_other_pairs_Å": {"Tl–Tl": 3.86, "Mg–Np": 3.86, "Mg–Mg": 3.96, "Np–Np": 3.96}, "lowest_mixture_of_other_formulas": [{"formula": "Tl4NpS4", "space_group": "C2/m", "share_of_atoms": 0.562, "formation_energy_eV_per_atom": -0.96, "structure_is_from": "Alexandria"}, {"formula": "MgS", "space_group": "Fm-3m", "share_of_atoms": 0.25, "formation_energy_eV_per_atom": -1.699, "structure_is_from": "the Materials Project"}, {"formula": "Np3S5", "space_group": "Pnma", "share_of_atoms": 0.125, "formation_energy_eV_per_atom": -2.07, "structure_is_from": "the Materials Project"}, {"formula": "NpS3", "space_group": "P2_1/m", "share_of_atoms": 0.062, "formation_energy_eV_per_atom": -1.421, "structure_is_by_analogy": true}], "energy_above_that_mixture_meV_per_atom": 31}, "notes_on_the_results": {"notes": ["Through its 6 S, Tl1 shares edges with 6 Tl, 4 Mg and 2 Np, and corners with 6 Np. Through its 6 S, Tl2 shares edges with 6 Tl, 2 Mg and 4 Np, and corners with 6 Mg. Through its 6 S, Mg shares edges with 6 Tl, 2 Mg and 4 Np, and corners with 6 Tl. Through its 6 S, Np shares edges with 6 Tl, 4 Mg and 2 Np, and corners with 6 Tl.", "The formation energy is relative to hcp Tl, hcp Mg, α-Np and orthorhombic S₈.", "Its gap is called direct or indirect in the zone of the magnetic cell, which is twice as large as the crystal's primitive cell and folds its bands. r²SCAN puts the filled 5f levels of neptunium too high and the empty ones too low, so the real gap may be much wider than r²SCAN's."]}, "run_times": {"relaxation_and_ground_state": ["The learned potential PET-OMat, first guess at the structure, which DFT may not use (8 atoms): 13 s on 4 vCPUs (AMD EPYC).", "r²SCAN+rVV10 single point, 14 runs: from 14 s (8 atoms, 32 k-points, light settings) to 3.8 min (16 atoms, 18 k-points, spin-polarised, light settings) on 4 vCPUs (Intel Xeon), summing to 21 min.", "r²SCAN+rVV10 relaxation, 3 runs (spin-polarised): from 2.1 min (8 atoms, 50 k-points, 8 steps) to 2.8 min (16 atoms, 100 k-points, 2 steps) on 16 vCPUs (Intel Xeon), summing to 7.0 min.", "r²SCAN+rVV10 single point with band energies, 3 runs (16 atoms, spin-polarised): from 1.8 min (100 k-points, bands at 37 k-points) to 3.8 min (100 k-points, bands at 125 k-points) on 16 vCPUs (Intel Xeon), summing to 7.7 min.", "r²SCAN+rVV10+SOC single point with band energies (16 atoms, 32 k-points, bands at 12 k-points): 7.3 min on 16 vCPUs (Intel Xeon).", "Together these used 7.3 vCPU-hours."]}}